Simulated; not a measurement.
{"step": "H in the O vacancy + H on a nearby anion → the vacancy + H₂, in a cell of charge +2", "site": "a vacancy of O", "place": "0.2 Å into the amorphous HfO₂ from interface 2, the first interface of SiO₂ with HfO₂", "stack": "La-doped HfO₂/SiO₂ on Si(001)", "series": ["the reactions of one O vacancy (at O176, a vacancy of O) in a stack of La-doped HfO₂/SiO₂ on Si(001), by the reagent"], "model": "The clean cell has 287 atoms and is 10.9 × 10.9 Å in the plane. It repeats 16 Å of Si, 6 Å of amorphous SiO₂, 11 Å of amorphous HfO₂ and 6 Å of amorphous SiO₂, with no vacuum. The cell is a periodic stack of 16 Å of Si(001), at its own r²SCAN lattice in the plane, and 11 Å of amorphous HfO₂, of about 9.0 g/cm³, with 6 Å of amorphous SiO₂ between them on each side. Two La atoms (1.7×10¹⁴ cm⁻²) lie at each interface of the SiO₂ with the HfO₂, as a dipole layer. The channel's two faces have 24 Si–O and 4 Si–H bonds, and 2 Si–Si between their own atoms. The film has just enough oxygen to close every shell. The learned potentials NEP89 and PET-MAD melted the film and cooled it over about 160 ps, with restraints that kept the faces' chosen bonds, the layers and a small dipole, and kept it from crystallising. It was chosen from several such quenches for a clean gap and a weak field in the channel, in r²SCAN. r²SCAN made and undid 24 defects in it, to let it settle, and relaxed its atoms and its period. A real interface has many local structures, and this is only one model.", "method": "Plane-wave PAW DFT in our DFT code, with waves that fade out about a cutoff of 510 eV and end at 561, the one k-point (¼, ¼, ¼) and 0.01 eV of Gaussian smearing. A model of springs sketched routes for this step, with its possible partners and the sides from which they meet. A learned potential followed those, and proposed 4 routes. The meta-GGA r²SCAN took a single point at each one's top, and relaxed the ends of each, with all atoms free in a fixed lattice. It ran a climbing-image nudged elastic band of five inner images on 2 of them, and the one with about the lowest top is given, with a preference for the named bonds and for low ends. The values in the screened hybrid HSE06 and the double range-separated hybrid HISS are single points on r²SCAN's structures. A charge's periodic images are removed by this study's own solution of Komsa and Pasquarello's model for layered dielectrics. A band edge is the bulk's in the same functional, lined up by the potential in its layer. Every functional's start, top and end were solved with a search for lower electronic states. This is one step at one site of one model, and another mechanism can be lower. The energies have no vibrations, tunnelling or temperature.", "known_errors": "Against 10 measured activation energies of H₂'s reaction with dangling bonds and of the H's loss, with zero-point terms, HSE06 was 0.35 eV off on average (16% of their size). That missed our marks, but beat predicting no change between like cases. The others' mean misses were: HISS 0.36 eV (17%), r²SCAN 0.39 eV (18%). At the Si and Ge of a channel, its barriers counted from H₂ in the gas were on average 0.33 eV too low (21%), and its energies to free an H atom 0.48 eV too high (18%). Some of the measured barriers count from H₂ dissolved in the oxide, which could move that first error by 0.1 eV (6%) either way. Those are all in Si, SiGe, SiC or SiO₂, and no other material's, passivant's or step's energy was checked. In 162 cases drawn at random, a wider search from another seed found a top over 0.1 eV lower in r²SCAN for 11, by up to 1.05 eV (65% of its barrier). In 124 cases, VASP's r²SCAN barrier on the same structures differed by 0.01 eV on average (0.9%).", "notes": ["In r²SCAN the program warned that an end may lie above its minimum, which would make the barrier from it too low.", "In r²SCAN the path dips at least 0.10 eV under its end on that side of the top, so the barrier from that dip is higher.", "The hybrids' values are single points on r²SCAN's path.", "In r²SCAN another route's end, with the products placed otherwise, lies 1.39 eV under this one's, so the barrier from there is that much higher.", "In HSE06, HISS and r²SCAN the top has a hole in the stack's own bands, or on atoms further from the site. Its energy then may depend on this thin cell, so no barrier or reaction energy uses it.", "In HSE06, HISS and r²SCAN the end has a hole in the stack's own bands, or on atoms further from the site. Its energy then may depend on this thin cell, so no barrier or reaction energy uses it."], "conventions": "The reaction energy is the end's less the start's. Each is this route's own local minimum, with the reactants or the products side by side, and their lowest form can lie well under it. Atoms keep their numbers in the clean stack, but for added ones and the site's own H, which follow those, and z runs across the layers. Each near atom is given in one periodic image, so a bond may cross the cell's edge. An IAO charge is an atom's charge in our DFT code's intrinsic atomic orbitals. This thin cell's gap is wider than the bulk's, so it can hold a carrier on atoms that it would leave in a thick layer.", "bonds_in_r²SCAN": {"broken": ["Si206–H288", "La216–H288", "O237–H289"], "formed": ["La245–H288", "H288–H289"]}, "paths": {"r²SCAN": {"note": "These energies are of the electronic state that the band followed. With the atoms unmoved, the search for lower states lowered the top by 0.61 eV and the end by 0.14 eV. Only the start, top and end were searched.", "distance_along_it_angstrom": [0.0, 0.57, 0.81, 1.72, 2.57, 3.44, 4.29], "uncorrected_energy_eV": [0.0], "lengths_angstrom": {"O147–H289": [4.79, 4.48, 4.32, 3.83, 3.67, 3.41, 3.84], "Si206–H288": [1.5, 1.51, 1.51, 1.51, 1.5, 2.05, 2.54], "La216–H288": [2.75, 2.76, 2.77, 2.72, 2.67, 3.01, 3.3], "O237–H289": [0.98, 0.97, 0.96, 1.63, 2.53, 2.42, 2.29], "La245–H288": [2.86, 2.91, 2.91, 2.76, 2.73, 2.53, 2.47], "H288–H289": [3.17, 2.75, 2.54, 2.04, 1.93, 0.83, 0.77]}}}, "hydrogen's_vibrations_in_r²SCAN": {"moving_atoms_with_all_others_held": ["H288", "H289"], "harmonic_modes_per_cm": {"start": [774, 841, 1007, 1099, 2065, 3311], "top": ["663i", 489, 865, 871, 1019, 1989], "end": [312, 524, 615, 772, 1081, 3855]}, "zero_point_energy_to_add_eV": {"barrier": {"H": -0.239, "D": -0.169}, "reverse_barrier": {"H": -0.119, "D": -0.084}, "reaction_energy": {"H": -0.12, "D": -0.085}}}, "electrons_in_HSE06": {"gap of Si, eV": 1.13, "start": {"iao_charges": {"H288": -0.2, "H289": 0.38, "Si206": 1.54, "La245": 1.3, "La216": 1.26, "O147": -0.86}, "localised orbitals over the valence edge of Si": [{"eV": 2.92, "spin": "both", "filling": 0.0, "largest_shares": {"La245": 0.18, "Hf152": 0.05, "La216": 0.04, "Hf137": 0.04}}]}, "top": {"iao_charges": {"H288": -0.19, "H289": 0.03, "Si206": 1.54, "La245": 1.21, "La216": 1.24, "O147": -0.86}, "hirshfeld_spins": {"H289": -0.41, "O237": -0.21, "La245": -0.2}}, "end": {"iao_charges": {"H288": 0.03, "H289": 0.04, "Si206": 1.31, "La245": 1.23, "La216": 1.2, "O147": -0.82}, "hirshfeld_spins": {"Si206": -0.38, "O147": -0.08, "La216": -0.07, "O190": -0.07}}}, "ends_in_r²SCAN": {"start": [{"atom": "H288", "bonds_angstrom": {"Si206": 1.505, "La216": 2.754}, "bond_angles_degrees": [97.6]}, {"atom": "H289", "bonds_angstrom": {"O237": 0.981}}, {"atom": "Si206", "bonds_angstrom": {"H288": 1.505, "O232": 1.575, "O147": 1.616, "O190": 1.685}, "bond_angles_degrees": [99.9, 100.0, 106.7, 111.9, 115.8, 122.2]}, {"atom": "La245", "bonds_angstrom": {"O128": 2.223, "O267": 2.491, "O186": 2.563, "O207": 2.569, "O147": 2.666, "O149": 2.724, "O166": 3.137}}, {"atom": "La216", "bonds_angstrom": {"O211": 2.263, "O284": 2.294, "O270": 2.409, "O190": 2.642, "O193": 2.659, "H288": 2.754, "O267": 2.812, "O244": 2.87, "O237": 3.115}}, {"atom": "O147", "bonds_angstrom": {"Si206": 1.616, "Hf152": 2.106, "La245": 2.666}, "bond_angles_degrees": [100.3, 105.7, 152.8]}], "end": [{"atom": "H288", "bonds_angstrom": {"H289": 0.768, "La245": 2.465}, "bond_angles_degrees": [82.2]}, {"atom": "H289", "bonds_angstrom": {"H288": 0.768}}, {"atom": "Si206", "bonds_angstrom": {"O232": 1.602, "O147": 1.644, "O190": 1.736}, "bond_angles_degrees": [102.0, 106.9, 120.9]}, {"atom": "La245", "bonds_angstrom": {"O128": 2.261, "O267": 2.425, "H288": 2.465, "O207": 2.606, "O186": 2.62, "O147": 2.687, "O149": 2.778, "O166": 3.093}}, {"atom": "La216", "bonds_angstrom": {"O211": 2.286, "O284": 2.303, "O270": 2.49, "O190": 2.63, "O237": 2.712, "O267": 2.735, "O193": 2.757, "O244": 2.925}}, {"atom": "O147", "bonds_angstrom": {"Si206": 1.644, "Hf152": 2.064, "La245": 2.687}, "bond_angles_degrees": [98.3, 102.1, 154.4]}]}, "near_atoms_in_r²SCAN_angstrom": {"start": {"H289": [-0.99, 0.66, 0.03], "O237": [-0.34, 1.18, -0.49], "H288": [1.99, -0.4, 0.23], "La245": [0.15, -1.05, 2.32], "O267": [0.3, 1.41, 1.97], "Si215": [-0.82, 1.3, -2.09], "O166": [-2.42, 0.22, 1.06], "O201": [-0.38, -0.02, -2.89], "O200": [-2.07, -1.83, -0.41], "O191": [0.05, -2.39, -1.81], "Si138": [0.62, -1.32, -2.86], "O194": [2.03, -0.74, -2.27], "Si213": [-0.9, -2.95, -0.65], "O207": [-0.05, -3.08, 0.76], "Hf137": [-0.79, 3.0, 1.38], "La216": [2.43, 2.31, 0.37], "O260": [-2.42, 1.44, -2.04], "Si124": [-3.22, -1.01, 0.34], "Si206": [3.29, -0.85, 0.84], "O147": [2.82, -1.06, 2.37], "O128": [-1.29, -0.01, 3.65], "O244": [2.38, 1.91, -2.47], "O253": [-2.38, 3.16, -0.02], "O211": [0.83, 3.9, 0.57], "O190": [4.28, 0.43, 0.37], "O284": [2.66, 2.16, 2.65], "O186": [-1.8, -2.51, 3.11], "O232": [3.91, -2.16, 0.23], "O149": [1.41, 0.15, 4.42], "Hf152": [3.15, -1.06, 4.45], "O270": [4.43, 3.27, 1.32], "O193": [3.67, 4.36, -0.78], "O219": [4.19, 0.63, 4.22]}, "top, those over 0.1 Å from the start": {"H289": [0.0, 0.0, 0.0], "O237": [-0.15, 1.56, -0.45], "La245": [0.07, -0.98, 2.12], "Si215": [-0.76, 1.4, -1.95], "O201": [-0.35, 0.05, -2.74], "O191": [-0.02, -2.44, -1.86], "Hf137": [-0.76, 2.93, 1.29], "O260": [-2.38, 1.43, -1.93]}, "end, those over 0.1 Å from the start": {"H289": [0.05, -0.55, -0.18], "O237": [-0.16, 1.72, -0.45], "H288": [0.81, -0.64, -0.09], "Si215": [-0.75, 1.46, -1.92], "O201": [-0.36, 0.06, -2.66], "O200": [-2.15, -1.89, -0.44], "O191": [-0.04, -2.47, -1.88], "Si138": [0.54, -1.28, -2.78], "Hf137": [-0.75, 2.91, 1.26], "La216": [2.37, 2.23, 0.39], "O260": [-2.38, 1.46, -1.93], "Si206": [3.18, -0.82, 0.83], "O253": [-2.47, 3.21, 0.02], "O211": [0.88, 3.95, 0.67]}}, "other_routes_in_r²SCAN": ["Its top lies 0.23 eV over the given one's."], "run_times": ["r²SCAN relaxation in our DFT code (287 atoms): 182 s on 16 vCPUs (AMD EPYC).", "r²SCAN single point with a search for lower states in our DFT code (287 atoms): 214 s on 32 vCPUs (AMD EPYC).", "sketches of the reaction's routes from a model of springs: 5 s on 2 vCPUs (AMD EPYC).", "searches for saddles and their ends with a learned potential, and not DFT (288 atoms): 70 s on one shared H100.", "r²SCAN single point in our DFT code, 4 runs (288 atoms): 211 to 243 s each on 16 vCPUs (AMD EPYC, Intel Xeon).", "r²SCAN relaxation of a reaction's end in our DFT code, 8 runs (288 atoms): 247 to 998 s each on 16 vCPUs (AMD EPYC, Intel Xeon).", "r²SCAN elastic band in our DFT code, 2 runs (288 atoms): 4,265 to 6,318 s each on 32 vCPUs (AMD EPYC).", "r²SCAN relaxation of a reaction's end in our DFT code, 2 runs (288 atoms): 15 to 22 s each on one H100.", "r²SCAN single point with a search for lower states in our DFT code, 4 runs (288 atoms): 22 to 117 s each on one H100.", "HSE06 single point with a search for lower states in our DFT code, 5 runs (287 to 288 atoms): 74 to 547 s each on one H100.", "HISS single point with a search for lower states in our DFT code, 5 runs (287 to 288 atoms): 96 to 403 s each on one H100.", "r²SCAN displacements of hydrogen in our DFT code, 3 runs (288 atoms): 1,064 to 2,333 s each on 16 vCPUs (AMD EPYC, Intel Xeon)."]}